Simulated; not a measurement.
{"formula": "Mg5Pt2Ga5", "space_group": "C2/m", "property": "a calculation that gave no result", "of": {"calculation": "a search for hops in a learned potential", "settings": {"ion": "Ga", "by": "interstitial"}}, "method": {"name": "a search for hops in a learned potential, for the crystal as relaxed in r²SCAN", "program": "UPET 0.3.1, and the DFT code"}, "structure": {"cell": {"a": 14.131, "b": 4.324, "c": 9.496, "beta": 131.68}, "sites": [["Mg", "2a", 0, 0, 0], ["Mg", "4i", 0.1255, 0, 0.8344], ["Mg", "4i", 0.1717, 0, 0.5228], ["Pt", "4i", 0.3515, 0, 0.919], ["Ga", "2d", 0, 0.5, 0.5], ["Ga", "4i", 0.2656, 0, 0.2307], ["Ga", "4i", 0.4421, 0, 0.7371]], "relaxed_in": "r²SCAN", "starting_structure": "a calculated one from the Alexandria database"}, "ground_state": {"method": "r²SCAN", "program": "dft", "energy_above_hull_meV_per_atom": 63, "magnetic_order": "none"}, "notes_on_the_results": {"notes": ["No barrier is given for interstitial Ga, since in the learned potential PET-MAD the defect relaxes in ways that differ by 0.13 eV on like sites. So DFT had no sound path to calculate. The search ran in the learned potential PET-MAD, in a supercell of 60 atoms that repeats every 9.5 Å, with the crystal's lattice held. The interstitial and its saddles were then relaxed again in a cell of 300 atoms (18.7 Å), whose energies are given. The interstitial can rest in several forms. Form A is a pair of Ga atoms 5.11 Å apart that share one Ga3 site (1 atom of Mg has moved 1.1 Å). Form B, which is 0.28 eV lower, is a pair of Ga atoms 2.65 Å apart that share one Ga2 site. Form C, which is 0.28 eV lower, is spread out, with 3 Ga atoms off their sites in place of 2, whose sites span 5.64 Å. Energies are counted from the interstitial's lowest form. The interstitial's lowest hops are one from form B to form B, in which 4 atoms move, but not in step, by 2.57, 2.52, 0.90 and 0.90 Å, with its saddle at 0.11 eV (0.47 in the smaller cell); one from form C to form C, in which 6 atoms move, but not in step, by 2.56, 2.55, 0.88, 0.88, 0.76 and 0.76 Å, at 0.11 eV (0.47 in the smaller cell); one from form B to form C, in which 5 atoms move together, by 2.57, 2.56, 0.90, 0.88 and 0.76 Å, at 0.16 eV (0.47 in the smaller cell); one from form B to form B, in which 4 atoms move, but not in step, by 3.57, 2.52, 0.90 and 0.90 Å, at 0.17 eV (0.59 in the smaller cell); one from form B to form C, in which 4 atoms move, but not in step, by 4.36, 0.90, 0.88 and 0.76 Å, at 0.31 eV. Of 40 candidate hops, 29 were followed to a saddle, and 2 of those proved to be several hops in a row. As the potential relaxes them, without DFT, the hops that it followed to a saddle cross the crystal along b at 0.11 eV, which fails a check and may be far off. That figure doesn't count as a value. Every barrier, place, length and energy here, but the perfect crystal's, comes from structures that the learned potential relaxed and DFT didn't. Within one search, any second potential only recalculates the energies, with no atom moved, and its figures aren't given here."]}, "run_times": {"this_calculation": ["The learned potential PET-MAD, relaxations and nudged elastic bands for an interstitial's hops, then single points of the smaller cell in PET-OMat (61 atoms, at least 29 paths, minima and saddles relaxed again with 301 atoms): 3.9 h on 16 vCPUs (AMD EPYC)."]}}